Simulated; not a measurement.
{"formula": "Mg3RuIr2Sn3", "space_group": "P-62m", "property": "Mössbauer parameters", "of": {"nucleus": "193Ir"}, "method": {"name": "r²SCAN", "program": "dft", "known_error": "These runs use's own PAW data, which differ from the ground state's."}, "notes": ["Spin–orbit coupling is left out, which can move the gradients at and beside Ir and Sn. In our tests it moved some heavy elements' by next to nothing, and Bi's in Bi₂Se₃ by over half."], "structure": {"cell": {"a": 7.547, "c": 3.252}, "sites": [["Mg", "3f", 0.3853, 0, 0], ["Ru", "1a", 0, 0, 0], ["Ir", "2d", "1/3", "2/3", 0.5], ["Sn", "3g", 0.7158, 0, 0.5]], "relaxed_in": "r²SCAN", "starting_structure": "a calculated one from the Alexandria database"}, "values": {"sites": {"Ir": {"isomer_shift_mm_per_s": -0.19, "quadrupole_splitting_mm_per_s": 1.13, "Vzz_1e21_V_per_m2": 7.33, "asymmetry": 0, "Vzz_axis": "along c"}}}, "ground_state": {"method": "r²SCAN", "program": "dft", "energy_above_hull_meV_per_atom": 49, "magnetic_order": "none"}, "notes_on_the_results": {"notes": ["The parameters are for atoms at rest. Velocities are for the γ ray of 73 keV. The splitting has the sign of eQVzz, for the ground level's tabulated quadrupole moment Q of +751 mb (Stone, IAEA, INDC(NDS)-0833, 2021).", "By Löwdin's projections in the DFT code, Ir's d orbitals hold 8.47 electrons, and dxy + dx²−y² − (dxz + dyz)/2 − dz² is +0.01, with z along the axis of Vzz. These counts move charge from anions to cations, so they compare only between sites with like neighbours, and to about 0.03 electron. A positive imbalance makes Vzz more positive, but uneven p orbitals, which aren't counted, often outweigh it.", "The isomer shift is against Ir metal, from the density at the nucleus by a straight line that is fitted to the measured shifts of 7 sites. So few sites make the known error itself unsure, and five of them are complex ions, which we calculated in salts of our own choice."]}, "run_times": {"this_property": ["r²SCAN single point with electric field gradients (9 atoms, 3,025 k-points): 2.0 min on 4 vCPUs (Intel Xeon).", "r²SCAN single point with electric field gradients on a coarser k-mesh as a check (9 atoms, 1,620 k-points): 40 s on 4 vCPUs (AMD EPYC).", "r²SCAN single point (9 atoms, 735 k-points): 32 s on 4 vCPUs (AMD EPYC).", "Together these used 13 vCPU-minutes."]}}